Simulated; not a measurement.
{"material": "amorphous Sb₄₅Se₅₅", "nominal_atomic_percent": {"Sb": 45.0, "Se": 55.0}, "how_its_cells_were_made": "A learned potential (a NEP) cooled 6 melts of about 100 atoms (starting temperature 1200 K) at 0.7 to 2.1 K/ps, under 0.3 GPa, and another, PET-MAD, annealed them. VASP, in r²SCAN+rVV10 without spin, then relaxed each glass's atoms and volume at 0 K. The melts were cooled under a load, which was chosen to bring six trial glasses near their measured densities. So fast a quench leaves more disorder than a real glass has, and the composition may really crystallise or unmix.", "cell": "Number 6 of 6. One cell's values scatter about the glass's.", "atoms_in_the_cell": {"Sb": 46, "Se": 56}, "structure": {"method": "A learned potential's quench, last relaxed in r²SCAN+rVV10 by our DFT code.", "cubic_cell_side_angstrom": 14.841, "positions_angstrom": {"Sb": [[14.35, 10.18, 0.11], [11.52, 11.77, 10.54], [13.6, 5.13, 4.25], [12.38, 7.58, 7.13], [13.48, 8.96, 10.72], [11.85, 14.5, 1.56], [14.37, 5.5, 12.47], [4.84, 1.82, 14.32], [7.11, 5.93, 10.81], [10.83, 4.8, 3.3], [0.3, 5.69, 1.84], [2.45, 11.08, 8.31], [6.73, 13.71, 12.18], [3.25, 7.4, 7.98], [13.66, 11.49, 3.89], [1.12, 0.32, 8.1], [2.62, 7.88, 5.14], [13.8, 2.49, 14.76], [8.06, 10.61, 9.2], [2.36, 0.54, 1.88], [14.11, 13.22, 9.33], [6.07, 8.49, 10.98], [4.78, 5.5, 3.09], [9.07, 13.43, 6.8], [3.1, 10.86, 0.69], [5.29, 14.54, 5.99], [5.43, 5.52, 8.0], [8.73, 3.87, 6.54], [8.31, 7.82, 2.98], [3.14, 13.72, 11.39], [10.39, 14.46, 10.73], [14.02, 3.7, 8.69], [2.98, 3.53, 9.6], [9.26, 9.74, 14.62], [2.28, 12.62, 4.46], [6.99, 7.65, 6.75], [14.21, 14.1, 12.1], [10.47, 3.58, 12.53], [10.84, 7.58, 13.3], [3.26, 6.16, 11.65], [8.69, 1.11, 0.3], [8.72, 2.05, 8.9], [4.49, 3.57, 6.04], [10.07, 10.67, 4.06], [6.11, 6.92, 14.53], [6.48, 11.8, 3.57]], "Se": [[13.69, 7.67, 4.86], [12.67, 12.17, 12.96], [10.28, 11.34, 7.94], [3.7, 13.3, 8.86], [12.52, 11.53, 1.49], [0.75, 12.05, 6.66], [1.33, 1.64, 10.39], [9.18, 10.9, 11.53], [1.5, 4.63, 7.74], [12.27, 4.99, 7.17], [11.53, 12.66, 4.88], [13.92, 1.72, 7.08], [2.86, 0.3, 4.88], [13.15, 5.52, 14.79], [10.72, 0.45, 8.23], [0.86, 11.41, 10.38], [8.27, 2.23, 12.82], [0.39, 3.03, 2.03], [6.81, 9.34, 0.55], [5.12, 7.82, 4.28], [1.86, 4.68, 13.3], [9.06, 5.74, 13.19], [8.87, 11.94, 2.19], [5.1, 0.68, 11.29], [7.22, 13.72, 8.47], [8.6, 8.01, 8.89], [10.38, 2.74, 4.94], [2.17, 5.52, 4.23], [12.41, 1.06, 11.49], [14.11, 14.71, 0.36], [3.87, 6.59, 0.95], [4.4, 1.96, 8.12], [10.44, 8.07, 1.48], [9.8, 6.63, 4.84], [11.51, 2.37, 1.16], [7.92, 10.9, 5.62], [5.31, 4.64, 12.24], [6.48, 14.46, 14.77], [11.65, 7.11, 10.77], [14.52, 8.18, 8.47], [10.34, 3.85, 9.94], [1.28, 11.81, 13.97], [7.39, 5.65, 1.94], [6.99, 14.29, 4.02], [3.85, 13.05, 1.9], [4.7, 12.02, 5.86], [1.19, 9.77, 2.14], [0.49, 7.89, 12.3], [4.22, 8.28, 12.9], [2.57, 0.73, 14.02], [14.69, 13.8, 3.81], [10.22, 14.05, 14.33], [6.8, 2.77, 5.16], [4.49, 2.03, 2.08], [5.1, 9.25, 7.54], [4.86, 11.93, 12.38]]}}, "density": {"method": "The volume that VASP's r²SCAN+rVV10 gave after the learned potential's quench.", "known_error": "It was about 4% under the measured density in 32 chalcogenide glasses and films.", "g_per_cm3": 5.09}, "thermal_conductivity": {"method": "Calculated by the harmonic theory of Allen and Feldman, in r²SCAN+rVV10 without spin, by our plane-wave PAW DFT code. That relaxed the cell's atoms again at its volume, to 0.003 eV/Å, and found its force constants by perturbation theory, at 300 eV and Γ. They were interpolated to 4×4×4 wavevectors, with the long-ranged forces of the Born charges. A mode's diffusivity sums its couplings to the others by the heat flux, and we gave that sum's delta function a Gaussian's standard deviation of 0.32 meV, which is four spacings of the lower half of the modes. The modes have Bose–Einstein statistics, and the structure is frozen at every temperature. Anharmonicity, the long free paths of sound waves, any electrons' heat and a film's interfaces are left out.", "known_error": "It usually reads low, and it failed its check on changes. For about 35 chalcogenide glasses and films at room temperature, it gave a median of about 0.75 of the measured value, and 0.6 to 1.15 for eight in ten. Most bulk selenides read about 0.7, as did Ge₂Sb₂Te₅, the best-measured film, while one laboratory's films and two Te-rich glasses mostly read high. It followed the changes among bulk Ge–Ga–Se glasses, but among like tellurides it did worse than assuming none. Other temperatures are unchecked, and many such glasses soften or crystallise below 600 K.", "at_300_k_w_per_m_k": 0.147, "along_x_y_and_z_at_300_k_w_per_m_k": [0.164, 0.124, 0.155], "by_temperature_w_per_m_k": {"100 K": 0.133, "150 K": 0.141, "200 K": 0.145, "250 K": 0.146, "300 K": 0.147, "400 K": 0.148, "500 K": 0.149, "600 K": 0.149}}, "dielectric_response": {"method": "Perturbation theory in r²SCAN+rVV10 by our DFT code, on one shifted k-point, with the ions' part from the harmonic modes at Γ. One soft mode can dominate that part in a cell.", "known_error": "These weren't checked against measurements, and defect levels in a quenched cell's gap can inflate them. In 99 chalcogenide cells the electronic constant was a median 6% above that of a method in VASP, and the static one 9%.", "electronic_dielectric_constant": 10.9, "static_dielectric_constant": 26.7, "mean_born_charges_e": {"Sb": 2.5, "Se": -2.06}}, "notes_on_the_results": {"remarks": ["1 of the 6 melts showed Bragg peaks at first, and ended amorphous only when cooled again, faster."]}, "run_times": ["r²SCAN+rVV10 relaxation, perturbation theory with a field and Allen–Feldman sums in our DFT code (102 atoms): 3,174 s on 16 vCPUs (AMD EPYC)."]}